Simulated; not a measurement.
{"formula": "BaPtGa2", "space_group": "Cmcm", "property": "optical response and colour of a metal", "method": {"name": "r²SCAN", "program": "dft", "known_error": "In our tests on 21 metals, its reflectance near 633 nm missed the measured one by 4 percentage points in the median, but by 19 to 28 in copper, TiN and AuAl₂, and in an earlier test by 38 in VN."}, "notes": ["The spectrum is that of independent particles, without local fields or spin–orbit coupling. The free electrons' damping isn't calculated, but taken as 0.1 eV. The transitions between bands are smeared by 0.1 eV, and their lifetimes, which would smooth peaks and dips, are left out.", "A reflectance is a flat surface's at normal incidence, and the colour is that of its mirror reflection in daylight. They and ε are means over polarisations. The film is free-standing and has that mean ε, and the sunlight is AM1.5G. The sphere is far smaller than the wavelength, and a value for a range is a mean over photon energy. The dip is the lowest clear local minimum from 390 to 750 nm, and its place is only rough.", "The lowest plasmon is taken as the first energy at which ε₁ rises through zero with an ε₂ under 2, or under 5 if that zero is sharp. The strongest peak of energy loss can lie far higher. Over 8 eV ε₁ often grazes zero, so the plasmon can be many eV wide, and another zero could have counted. Its energy hasn't been tested against measurement."], "values": {"unscreened_plasma_energy_of_free_electrons_eV": 3.9, "least_unscreened_plasma_energy_over_polarisations_eV": 2.96, "polarisation_of_plasmon_and_onset": "along a", "lowest_plasmon_eV": 11.71, "interband_onset_eV": null, "reflectance_percent": {"450 nm": 37, "550 nm": 53, "633 nm": 56, "650 nm": 57}, "permittivity_at_633_nm": {"ε1": -5.6, "ε2": 14}, "dip_in_reflectance": {"wavelength_nm": 460, "reflectance_percent": 37}, "interband_ε2": {"0.5 eV": 52, "0.75 eV": 25, "1 eV": 29, "1.25 eV": 30, "1.5 eV": 20, "2 eV": 13, "3 eV": 8.9, "5 eV": 5.3}, "plasmonic_quality_−ε1/ε2_at_633_nm": 0.4, "colour_CIELAB": {"L*": 77, "a*": -2, "b*": 15, "C*": 16}, "sunlight_absorbed_by_an_opaque_piece_percent": 43, "daylight_through_a_10_nm_film_percent": 37, "width_of_hyperbolic_range_eV": 0.0, "absorption_of_a_small_sphere_in_water_um2_per_um3": {"400 to 700 nm": 24, "700 to 1350 nm": 6.2}, "mean_interband_ε2_from_800_to_2500_nm": 29}, "structure": {"cell": {"a": 4.223, "b": 12.153, "c": 7.405}, "sites": [["Ba", "4c", 0, 0.0469, 0.25], ["Pt", "4c", 0, 0.7768, 0.25], ["Ga", "8f", 0, 0.3212, 0.0595]], "relaxed_in": "r²SCAN", "starting_structure": "a calculated one from the Alexandria database"}, "ground_state": {"method": "r²SCAN", "program": "dft", "energy_above_hull_meV_per_atom": 1, "magnetic_order": "none"}, "notes_on_the_results": {"notes": ["The free electrons' plasma energy is 3.90 eV (4.4 along a, 3.0 along b and 4.2 along c). The plasmon is given for light polarised along a, where the crystal conducts best. That polarisation's ε₁ first rises through zero at 2.72 eV, but with an ε₂ of 7.4 that is too damped to count as a plasmon. The lowest zero that is sharp, or has little loss, is the plasmon at 11.71 eV.", "Up to 8 eV, the mean ε₂ of the transitions between bands has a local peak of 9.5 at 3.4 eV. For light polarised along a, the ε₂ of the transitions between bands is already over 1 at 0.3 eV, the lowest energy that is looked at, so no onset is given. A clear window, in which it stays under 1 just above the plasmon, is looked for only where the plasmon lies under 5 eV.", "At 633 nm, by axis, ε is −11 + 19i along a, −1.2 + 11i along b and −5.0 + 13i along c. Depending on the polarisation, it reflects 66% along a, 46% along b and 56% along c, a contrast of 20 points.", "Between 0.5 and 5 eV, a small sphere of it in water absorbs with its most prominent peak at 2.55 eV, where its cross-section for each volume is 34 μm² per μm³ and ε is −3.2 + 6.2i for the polarisation that absorbs most. By 5 eV that cross-section has risen further, to 81. The sphere's plasmon needs ε₁ near −3.5 and a small ε₂.", "From 2.89 eV to 7.09 eV, ε₁ is negative for one polarisation and positive for another, and that is the widest of several such stretches. But to count as hyperbolic it has to be larger in size than ε₂ in both, and no such range is 0.05 eV wide. Within that stretch it comes nearest at 5.04 eV, where ε is −2.3 + 6.1i along a, 2.3 + 5.3i along b and −3.1 + 4.5i along c."]}, "run_times": {"this_property": ["r²SCAN single point with independent-particle optics (8 atoms, 300 k-points, 130 bands, k·p interpolation between the k-points): 1.9 min on 4 vCPUs (AMD EPYC)."]}}